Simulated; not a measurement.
{"formula": "Cs2HgCl4", "space_group": "Pnma", "property": "relaxed structure and ground state", "method": {"name": "AM05", "program": "VASP 6.6.1", "in_general": "The crystal is relaxed with density functional theory in VASP, a plane-wave PAW code, using AM05, a GGA functional, with spin. DFT starts from a learned potential's guess (PET-MAD or PET-OMat) where that lies near the starting structure, and from the starting structure too where the guess goes far. A few collinear magnetic orders are tried wherever a moment survives, and the relaxation keeps the starting symmetry unless such an order lowers it. All this is at 0 K, for perfectly ordered crystals, without zero-point energy, spin–orbit coupling, a Hubbard U or long-range dispersion forces. VASP gives the energies, forces and stresses, and our own optimiser moves the atoms and the cell, with the stress corrected for the finite cutoff."}, "values": {"volume_Å3_per_atom": 38.85, "density_g_per_cm3": 3.71, "band_gap_eV": 3.15, "least_direct_gap_eV": 3.15, "magnetic_order": "none"}, "structure": {"cell": {"a": 9.911, "b": 7.76, "c": 14.144}, "sites": [["Cs", "4c", 0.0154, 0.25, 0.1822], ["Cs", "4c", 0.3837, 0.25, 0.9363], ["Hg", "4c", 0.2867, 0.25, 0.5737], ["Cl", "4c", 0.0329, 0.25, 0.9255], ["Cl", "4c", 0.1827, 0.25, 0.4092], ["Cl", "8d", 0.1759, 0.5079, 0.6467]], "relaxed_in": "AM05", "starting_structure": "a calculated one from the Materials Project", "before_relaxation": {"space_group": "Pnma", "cell": {"a": 9.948, "b": 7.573, "c": 13.672}, "sites": [["Cs", "4c", 0.0157, 0.25, 0.1773], ["Cs", "4c", 0.3851, 0.25, 0.9252], ["Hg", "4c", 0.2881, 0.25, 0.5756], ["Cl", "4c", 0.0354, 0.25, 0.9144], ["Cl", "4c", 0.1788, 0.25, 0.4069], ["Cl", "8d", 0.1754, 0.5139, 0.6519]]}}, "notes_on_the_results": {"notes": ["Relaxed Cs₂HgCl₄: space group Pnma, 28 atoms in the primitive cell, 38.85 Å³ per atom, 3.71 g/cm³", "Neighbours: Cs1 has 9 Cl (7 at 3.54 to 3.64 and 2 at 4.20 Å). Cs2 has 8 Cl at 3.48 to 3.95 Å. Hg has 4 Cl (1 at 2.44, 2 at 2.51 and 1 at 2.55 Å) [HgCl₄ tetrahedron, angles 101 to 116°]. Cl1 has 1 Hg at 2.44 Å and 4 Cs (1 at 3.48, 1 at 3.64 and 2 at 4.20 Å). Cl2 has 1 Hg at 2.55 Å and 5 Cs at 3.54 to 3.95 Å. Cl3 has 1 Hg at 2.51 Å and 4 Cs at 3.57 to 3.71 Å. The shortest Cs–Hg distance is 4.00 Å.", "Elemental Cl couldn't be calculated in AM05, so there is no formation energy.", "Magnetism: no moments survive from a start with parallel spins.", "Band gap (AM05): 3.15 eV, direct, at Γ."]}, "run_times": {"this_calculation": ["The learned potential PET-MAD, first guess at the structure, which DFT may not use (28 atoms): 12 s on 4 vCPUs (AMD EPYC).", "VASP, AM05 single point (28 atoms, 8 k-points, spin-polarised, light settings): 56 min on 32 vCPUs (AMD EPYC).", "The learned potential PET-OMat, finite-difference Hessian to precondition DFT's relaxation, 2 runs (28 atoms): 12 to 15 s each on 4 vCPUs (AMD EPYC).", "VASP, AM05 relaxation, 2 runs (28 atoms): 14 min (8 k-points, 5 steps) and 24 min (24 k-points, 3 steps) on 32 vCPUs (AMD EPYC).", "VASP, AM05 single point with band energies (28 atoms, 12 k-points, bands at 32 k-points): 11 min on 32 vCPUs (AMD EPYC).", "Together these used 56 vCPU-hours."]}}